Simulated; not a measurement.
{"formula": "Rb3Sc2TiSe6", "space_group": "C2/m", "property": "relaxed structure and formation energy", "method": {"name": "r²SCAN+rVV10", "program": "dft"}, "notes": ["A learned potential took the relaxation's first steps, and DFT finished it. No distortion of lower symmetry was looked for, except any that an order of spins or orbitals brings, so the crystal may be unstable against one.", "The hull is built from a list of measured and predicted phases of these elements, in the same method. Most of those were relaxed by a learned potential and then loosely by DFT, which in a few left the potential's cell as it was.", "In our tests the cohesive energies of 22 transition metals missed by 0.4 eV per atom on average, and a compound carries its elements' errors in proportion.", "A label such as Rb1 counts that element's sites, in the structure's order.", "The formation energy is relative to bcc Rb, hcp Sc (ferromagnetic in r²SCAN+rVV10, unlike the real metal; the moments lower that metal by about 40 meV per Sc atom), ω-Ti (lower in r²SCAN+rVV10 than its usual form) and trigonal Se.", "Our list of phases has no other structure of this formula, so none was compared.", "Without a U, the gap in r²SCAN+rVV10 of a compound with moments on an open d shell can be several times too narrow.", "r²SCAN+rVV10 can choose the wrong magnetic order, or give one to a crystal that really has none."], "caution": "Some of these results are doubtful; see the notes after them.", "structure": {"cell": {"a": 6.873, "b": 11.859, "c": 8.157, "beta": 106.37}, "sites": [["Rb", "2a", 0, 0, 0], ["Rb", "4g", 0, 0.3313, 0], ["Sc", "4h", 0, 0.165, 0.5], ["Ti", "2d", 0, 0.5, 0.5], ["Se", "4i", 0.2344, 0, 0.6884], ["Se", "8j", 0.2243, 0.3365, 0.685]], "relaxed_in": "r²SCAN+rVV10", "before_relaxation": {"source": "a calculated one from the Alexandria database", "space_group": "C2/m", "cell": {"a": 6.915, "b": 11.973, "c": 8.247, "beta": 106.25}, "sites": [["Rb", "2a", 0, 0, 0], ["Rb", "4g", 0, 0.3312, 0], ["Sc", "4h", 0, 0.1663, 0.5], ["Ti", "2d", 0, 0.5, 0.5], ["Se", "4i", 0.2367, 0, 0.6856], ["Se", "8j", 0.224, 0.3374, 0.6845]]}}, "values": {"formation_energy_eV_per_atom": -1.706, "energy_above_hull_meV_per_atom": 23, "cohesive_energy_eV_per_atom": 4.38, "band_gap_eV": 0.44, "gap_is_direct": false, "least_direct_gap_eV": 0.6, "density_g_per_cm3": 4.52, "volume_Å3_per_atom": 26.58, "magnetic_order": "ferromagnetic", "kind_of_order_is_decided_in_this_method": false, "net_moment_μB_per_formula_unit": 1.0, "dimensions_of_bonding": 3, "is_polar": false, "nearest_neighbours_Å": {"Ti–Se": 2.66, "Sc–Se": 2.72, "Rb–Se": 3.34}, "neighbours": {"Rb1": "6 Se (4 at 3.35 and 2 at 3.37 Å)", "Rb2": "6 Se (2 at 3.34, 2 at 3.35 and 2 at 3.38 Å)", "Sc": "6 Se (2 at 2.72, 2 at 2.73 and 2 at 2.74 Å) [ScSe₆ octahedron, angles 84 to 94°]", "Ti": "6 Se (4 at 2.66 and 2 at 2.70 Å) [TiSe₆ octahedron, angles 87 to 93°]", "Se1": "1 Ti at 2.70 Å, 2 Sc at 2.72 Å and 3 Rb (2 at 3.34 and 1 at 3.37 Å)", "Se2": "1 Ti at 2.66 Å, 2 Sc at 2.73 and 2.74 Å and 3 Rb (2 at 3.35 and 1 at 3.38 Å)"}, "shortest_distances_of_other_pairs_Å": {"Sc–Sc": 3.91, "Rb–Rb": 3.93, "Sc–Ti": 3.95}, "lowest_mixture_of_other_formulas": [{"formula": "RbScSe2", "space_group": "R-3m", "share_of_atoms": 0.667, "formation_energy_eV_per_atom": -1.867, "structure_is_by_analogy": true}, {"formula": "RbTi6Se8", "space_group": "P-3", "share_of_atoms": 0.139, "formation_energy_eV_per_atom": -1.424, "structure_is_from": "the Materials Project"}, {"formula": "Rb2TiSe3", "space_group": "C2/c", "share_of_atoms": 0.111, "formation_energy_eV_per_atom": -1.464, "structure_is_from": "Alexandria"}, {"formula": "Rb4TiSe4", "space_group": "P2_1/c", "share_of_atoms": 0.083, "formation_energy_eV_per_atom": -1.473, "structure_is_by_analogy": true}], "energy_above_that_mixture_meV_per_atom": 23}, "notes_on_the_results": {"notes": ["Through its 6 Se, Sc shares edges with 3 Sc and 3 Ti. Through its 6 Se, Ti shares edges with 6 Sc. That count leaves out Rb.", "The magnetic order is undecided, since the lowest states are too close to rank with confidence.", "The band gap is indirect, from a point near k = (0.37, 0, 0.33) to the zone-boundary point k = (0, 1, 0). Both edges of the gap belong to the majority spin. The least direct gap within one spin lies at the zone-boundary point k = (0, 1, 0). Here k is in the reciprocal axes of the conventional cell."], "on_the_method": {"known_error": "On compounds with a large volume per atom in our tests, it missed measured formation enthalpies by 0.06 eV per atom and volumes by 1.7% on average. Its competing phases and elements may have used any of our builds. Put on one zero, their energies agreed within 0.13 meV per atom in nine of ten, but about one magnetic run in fifty ended in another state."}}, "run_times": {"relaxation_and_ground_state": ["The learned potential PET-MAD, first guess at the structure, which DFT may not use (12 atoms): 9 s on 4 vCPUs (Intel Xeon).", "r²SCAN+rVV10 single point, 5 runs (12 atoms): from 17 s (45 k-points, light settings) to 88 s (30 k-points, spin-polarised) on 4 vCPUs (Intel Xeon), summing to 4.0 min.", "r²SCAN+rVV10 single point, 12 runs (spin-polarised): from 9 s (12 atoms, 48 k-points, light settings) to 5.0 min (48 atoms, 32 k-points) on 16 vCPUs (Intel Xeon), summing to 11 min.", "r²SCAN+rVV10 relaxation, 2 runs (spin-polarised): 17 s (12 atoms, 63 k-points, 5 steps) and 80 s (24 atoms, 64 k-points, 4 steps) on 16 vCPUs.", "r²SCAN+rVV10 single point (24 atoms, 75 k-points, spin-polarised): 14 min on 16 vCPUs (Intel Xeon).", "r²SCAN+rVV10 single point with band energies, 3 runs (12 atoms, 128 k-points, spin-polarised): from 31 s (bands at 25 k-points) to 73 s (bands at 136 k-points) on 16 vCPUs (Intel Xeon), summing to 2.6 min.", "Together these used 7.9 vCPU-hours."]}}